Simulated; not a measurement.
{"formula": "Ti2VC2", "space_group": "C2/m", "property": "surface energy and work function", "of": {"face": "(0 1 0)", "termination": "Ti2VC2, with Ti2VC2 at 2.17 Å beneath it as cut"}, "method": {"name": "r²SCAN on a slab", "program": "dft", "known_error": "In our r²SCAN tests on four faces of Fe and Ni, work functions were 0.25 to 1.0 eV too low, and Fe's mean surface energy matched measurement; other magnets' are untested."}, "notes": ["Those differ slightly, which adds to the error of any difference between the runs, and can by itself fail a check.", "The slab was started in the crystal's magnetic order, and no other was tried at the face.", "The surface stress is rough: in our test on one face of a metal, it went from 0.8 to 1.9 N/m with the mesh and the thickness.", "The moments are sizes, for each element's outermost atoms, however deep those lie. Each is within a sphere whose radius is about 0.4 of its atom's shortest bond, so a change in that bond at the face changes the value by that alone.", "The cut breaks 22.6 Ti–V (2.96 to 3.04 Å), 18.8 Ti–Ti (2.98 to 3.06 Å), 15.0 Ti–C (2.17 Å) and 3.8 V–V (3.33 Å) bonds per nm², for the two new faces together.", "The slab is bare and stoichiometric. A learned potential (PET-OMat) chose its cut and starting positions, from which r²SCAN relaxed it. A reconstruction may have been missed, and no other thickness was tried.", "The remaining notes are on the crystal's structure and ground state.", "r²SCAN can give a metal moments that are too large, or that the real one lacks, and can choose the wrong order."], "structure": {"cell": {"a": 9.592, "b": 4.34, "c": 5.967, "beta": 111.72}, "sites": [["Ti", "4i", 0.0139, 0, 0.2474], ["Ti", "4i", 0.3329, 0, 0.9169], ["V", "4i", 0.3473, 0, 0.4033], ["C", "4i", 0.1699, 0, 0.0881], ["C", "4i", 0.4958, 0, 0.7401]], "relaxed_in": "r²SCAN", "starting_structure": "a calculated one from the Alexandria database", "slab": {"atoms": 100, "thickness_A": 10.8, "surface_cell": {"a": 9.59, "b": 11.93, "gamma": 111.7}}}, "values": {"surface_energy_J_per_m2": 1.94, "work_function_eV": 3.98, "tensile_surface_stress_averaged_over_directions_N_per_m": 2.1, "outer_atoms_move_out_from_slab_middle_A": {"Ti": -0.1, "C": 0.06, "V": -0.12}, "moment_within_spheres_of_topmost_atoms_μB": {"V": 0.7}, "their_moment_within_spheres_in_the_crystal_μB": {"V": 0.58}}, "ground_state": {"method": "r²SCAN", "program": "dft", "energy_above_hull_meV_per_atom": 73, "magnetic_order": "antiferromagnetic"}, "run_times": {"this_property": ["The learned potential PET-OMat, first guess at the structure, which DFT may not use (20 atoms): 7 s on 4 vCPUs (AMD EPYC).", "The learned potential PET-OMat, screening and relaxations of candidate slabs, 5 runs: from 9 s (at most 96 atoms) to 2.4 min (at most 155 atoms, 6 faces) on 16 vCPUs, summing to 6.5 min.", "r²SCAN relaxation in a fixed cell, 2 runs (spin-polarised, cell with vacuum, 5 steps): 3.7 min (120 atoms, 18 k-points) and 4.9 min (100 atoms, 16 k-points) on 16 vCPUs.", "r²SCAN single point, 3 runs (spin-polarised): from 34 s (20 atoms, 900 k-points) to 4.8 min (120 atoms, 39 k-points, cell with vacuum) on 16 vCPUs (AMD EPYC), summing to 10 min.", "r²SCAN single point (20 atoms, 1,248 k-points, spin-polarised): 7.3 min on 16 vCPUs (AMD EPYC).", "r²SCAN relaxation in a fixed cell (20 atoms, 81 k-points, spin-polarised, cell with vacuum, 5 steps): 39 s on 16 vCPUs (AMD EPYC).", "r²SCAN single point, 2 runs (20 atoms, spin-polarised): 60 s (169 k-points, cell with vacuum) and 1.8 min (1,014 k-points) on 16 vCPUs.", "Together these used 9.6 vCPU-hours.", "These runs were for 3 cuts of its faces together."]}}